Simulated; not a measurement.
{"molecule": "WO2(OMe)2", "what": "How dimethoxodioxotungsten ionises, takes up an electron and breaks into ions, in the gas", "formula": "C2H6O4W", "ligands": {"OMe": "methoxo"}, "about": "Each species is calculated as one molecule in vacuum, in its lowest form found. Molecules are chosen to fill series, and some have never been made.", "series": ["The ions of MO2(OMe)2, in the gas", "The ions of WO2X2, in the gas", "The ions of WOₙ(OMe)2, in the gas", "The ions of WO2(OMe)ₙ, in the gas", "Ions by the loss of O from MO2(OMe)2, in the gas", "Ions by the loss of O from WO2X2, in the gas", "Ions by the loss of O from WO2(OMe)ₙ, in the gas", "Ions by the loss of OMe from MO2(OMe)2, in the gas", "Ions by the loss of X from WO2X2, in the gas", "Ions by the loss of OMe from WOₙ(OMe)2, in the gas"], "method": {"program": "PySCF 2.15.1, with density fitting. Our own code converges most of its orbitals, by direct minimisation, moves the atoms, and does some of its sums in a faster order.", "structures": "Relaxed in ωB97X-D3(BJ) and def2-TZVP (def2-SVP on C and H past 12 atoms), with core potentials beyond Kr, and with diffuse s and p functions for an anion. Differences of its forces gave the harmonic vibrations. Hirshfeld's charges and spins rest on spherical, spin-restricted Hartree–Fock atoms in their ground configurations, with fractional fillings.", "search": "A neutral's shapes, conformers and spins were searched with the learned potential OrbMol-v2, and then with DFT. Each ion was relaxed in its likely spins, first in def2-SVP, from the neutral's structure, from forms that the potential proposed and, with up to 8 atoms, from stretched and bent ones. It's the lowest form that any start reached, even if its bonds changed. Other isomers weren't searched for, and may lie lower.", "energies": "Differences of single points on those structures, with all electrons and scalar relativity (X2C), in x2c-TZVPPall with diffuse s, p and d functions (on H, x2c-TZVPall with a diffuse s). Each electronic state is the lowest found in ωB97X-D3(BJ), and the other methods start from it. Open shells are unrestricted, and so is a singlet where that was found to lower it. The main method is ωB97M-V, whose VV10 term is added after convergence, and B2GP-PLYP is a double hybrid. Each species has the spin that is lowest in ωB97M-V, unless all three other functionals put another lower. PBE0, and r²SCAN more so, tend to spread a hole or an extra electron too widely, which makes such ions too stable. An anion counts only if it holds its electron, in ωB97M-V and at its own structure, since the energy of one that doesn't depends on the basis.", "CCSD(T)": "On BHandHLYP's determinant of the same state, in x2c-QZVPPall with diffuse s to f functions (on H, x2c-TZVPPall with diffuse s and p). The empty orbitals are cut to the natural ones with fillings over about 10⁻⁴, and MP2 adds the rest. The valence is correlated, with the outer core of groups 1 to 12 and the filled d shell of groups 13 and 14. It isn't extrapolated to a complete basis.", "shared_terms": "Every method's value includes the same spin–orbit shift, from two-component X2C with Boettger's screening, in a split-valence basis, with 30% exact and 70% non-collinear Slater exchange, whose spin part is scaled where a transition metal's spin would otherwise change. In tests that scaling itself lowered a state by up to 0.14 eV (2% of an ionisation energy), and which states had it isn't recorded. The shift can also miss much of a degenerate level's lowering, which matters most in small radicals of heavy metals. Adiabatic values and thresholds are for 0 K, with the same unscaled zero-point energies. Vertical ones have none. An affinity is positive where the anion lies below the neutral.", "neutrals_whose_search_was_refined_in_PBE0-D3(BJ)_in_dft": ["WO2(OMe)2", "WO2(OMe)", "OCH3"]}, "checks_against_measurements": ["On 24 measured vertical ionisation energies of transition metals' compounds (d⁰ and d¹⁰ halides and oxides, metallocenes and two carbonyls), ωB97M-V is off by a mean of 0.22 eV (2.3%), which passes the limit of 5% that was set beforehand, as do its trends. It had no case like this one, so this counts as unchecked.", "On 23 measured adiabatic ionisation energies of transition metals' compounds (small oxides, carbonyls, Cp compounds and three monofluorides), ωB97M-V is off by a mean of 0.22 eV (2.9%), which passes the limit of 5% that was set beforehand, as do its trends. It had no case like this one, so this counts as unchecked.", "On 36 measured adiabatic electron affinities of transition metals' compounds (mostly oxides and carbonyls, with only two halides), ωB97M-V is off by a mean of 0.20 eV (9.8%), which passes the limit of 12% that was set beforehand, as do its trends. It had no case like this one, so this counts as unchecked.", "On 14 measured vertical detachment energies (two thirds of them of metal halides' closed-shell anions), ωB97M-V is off by a mean of 0.13 eV (2.7%), but that is too few to judge. It gave no value for 1 more. Its mean signed error is -2.0%, and its largest is 0.22 eV. Its differences between related molecules are 17% off, and 5 of the 5 that are clearly not zero have the right sign. The other methods' mean errors are PBE0-D3(BJ) 11.1% on 14, r²SCAN-D4 15.0% on 14, B2GP-PLYP-D3(BJ) 5.4% on 14, CCSD(T) 1.2% on 14.", "On 16 measured thresholds of dissociative ionisation (of halomethanes, three hydrides and three carbonyls), ωB97M-V is off by a mean of 0.25 eV (2.1%), which passes the limit of 3% that was set beforehand, as do its trends. It had no case like this one, so this counts as unchecked.", "Vertical affinities and the other thresholds have no check of their own."], "check_of_the_search": "120 of these molecules, of up to 25 atoms, were drawn at random and calculated again from other starts, with twice the search. Of 63 main-group ones, 59 kept their ionisation energies and adiabatic affinity within 0.05 eV (about 0.5% of an ionisation energy), and in 1 a value changed by over 0.2 eV or only one search found the ion. Of 57 with a transition metal, 54 kept their ionisation energies and adiabatic affinity within 0.05 eV (about 0.5% of an ionisation energy), and in none a value changed by over 0.2 eV or only one search found the ion.", "check_in_a_second_code": "Psi4 1.11 repeated ωB97M-V's single points for 56 small molecules drawn at random, from its own first guess and with no search for the electronic state. Of 99 adiabatic ionisation energies and affinities, 88 agree within 0.02 eV (about 0.2% of an ionisation energy, or 1% of an affinity), and 9 differ by over 0.1 eV. In 8 of those Psi4's total energies are the higher, as they would be if it stopped in a higher state. The median difference is 0.3 meV. ", "doubts": ["Some of these results are doubtful; see the notes after them."], "ionisation": {"vertical_ionisation_energy": {"eV": {"ωB97M-V": 10.7, "PBE0-D3(BJ)": 10.45, "r²SCAN-D4": 10.13, "B2GP-PLYP-D3(BJ)": 10.95, "CCSD(T)": 10.75}, "agreement": "They agree on its sign, and span 0.82 eV (8% of ωB97M-V's).", "of_which_eV": {"spin–orbit": -0.01}}, "adiabatic_ionisation_energy": {"eV": {"ωB97M-V": 10.04, "PBE0-D3(BJ)": 9.91, "r²SCAN-D4": 9.84, "B2GP-PLYP-D3(BJ)": 10.15, "CCSD(T)": 10.15}, "agreement": "They agree on its sign, and span 0.31 eV (3% of ωB97M-V's).", "of_which_eV": {"zero-point": -0.02, "spin–orbit": -0.01}}, "the_ion's_relaxation_from_the_neutral's_structure_in_ωB97M-V_eV": -0.63, "the_orbital_that_is_emptied_in_ωB97M-V": {"percent_on": {"O 2p": 98}, "rms_radius_Å": 1.6, "without_that_electron_it_is_a": "doublet"}}, "attachment": {"adiabatic_electron_affinity": {"eV": {"ωB97M-V": 0.96, "PBE0-D3(BJ)": 0.8, "r²SCAN-D4": 0.73, "B2GP-PLYP-D3(BJ)": 0.66, "CCSD(T)": 0.85}, "agreement": "They agree on its sign, and span 0.30 eV (31% of ωB97M-V's).", "of_which_eV": {"zero-point": 0.06, "spin–orbit": -0.03}}, "anion's_vertical_detachment_energy": {"eV": {"ωB97M-V": 2.26, "PBE0-D3(BJ)": 2.13, "r²SCAN-D4": 1.97, "B2GP-PLYP-D3(BJ)": 1.86, "CCSD(T)": 2.02}, "agreement": "They agree on its sign, and span 0.40 eV (18% of ωB97M-V's).", "of_which_eV": {"spin–orbit": 0.01}}, "the_extra_electron's_orbital_in_the_relaxed_anion_in_ωB97M-V": {"percent_on": {"W 5d": 64, "O 2p": 18, "W 6s": 10, "beyond the free atoms' filled and partly filled shells": 4}, "rms_radius_Å": 1.6, "without_that_electron_it_is_a": "singlet"}, "notes": ["At the neutral's structure, WO2(OMe)2⁻ isn't bound in these calculations, so no vertical affinity is given.", "With its dipole of 3.4 D in ωB97M-V, the neutral may hold an electron very weakly at its own structure, farther out than these bases reach."]}, "breaking": {"a_threshold_is": "The least energy that an electron has to bring, for two parts at rest in their lowest forms. An ion can appear later than that, since no barrier or rate of breaking is calculated, and attachment happens only at the molecule's resonances, which aren't calculated either. A negative threshold means that the step gives out energy. To break a bond into neutrals or an ion pair, an electron usually has to excite the molecule first, which can take several eV more than the energy given. Only the breaks that are listed were calculated, and another, such as one within a ligand or the loss of H2 or HX, may need less.", "breaks": [{"parts": [{"species": "WO(OMe)2", "name": "dimethoxooxotungsten", "spins": {"WO(OMe)2": "singlet", "WO(OMe)2⁺": "doublet", "WO(OMe)2⁻": "doublet"}, "in_ωB97M-V_eV": {"adiabatic ionisation energy": 7.33, "adiabatic electron affinity": 0.49}}, {"species": "O", "name": "oxygen atom", "spins": {"O": "triplet", "O⁺": "quartet", "O⁻": "doublet"}, "in_ωB97M-V_eV": {"adiabatic ionisation energy": 13.79, "adiabatic electron affinity": 1.47}}], "thresholds": [{"bond dissociation energy at 0 K": "WO2(OMe)2 → WO(OMe)2 + O", "eV": {"ωB97M-V": 6.76, "PBE0-D3(BJ)": 6.92, "r²SCAN-D4": 7.3, "B2GP-PLYP-D3(BJ)": 7.07, "CCSD(T)": 6.89}, "agreement": "They agree on its sign, and span 0.54 eV (8% of ωB97M-V's).", "of_which_eV": {"zero-point": -0.1, "spin–orbit": -0.02}}, {"dissociative ionisation": "e⁻ + WO2(OMe)2 → WO(OMe)2⁺ + O + 2 e⁻", "eV": {"ωB97M-V": 14.09, "PBE0-D3(BJ)": 14.05, "r²SCAN-D4": 14.29, "B2GP-PLYP-D3(BJ)": 14.21, "CCSD(T)": 14.17}, "agreement": "They agree on its sign, and span 0.24 eV (2% of ωB97M-V's).", "of_which_eV": {"zero-point": -0.08, "spin–orbit": 0.01}, "dissociation_energy_of_WO2(OMe)2⁺_into_these_in_ωB97M-V_eV": 4.04}, {"dissociative ionisation": "e⁻ + WO2(OMe)2 → WO(OMe)2 + O⁺ + 2 e⁻", "eV": {"ωB97M-V": 20.54, "PBE0-D3(BJ)": 20.75, "r²SCAN-D4": 20.99, "B2GP-PLYP-D3(BJ)": 20.72, "CCSD(T)": 20.4}, "agreement": "They agree on its sign, and span 0.59 eV (3% of ωB97M-V's).", "of_which_eV": {"zero-point": -0.1, "spin–orbit": -0.02}, "dissociation_energy_of_WO2(OMe)2⁺_into_these_in_ωB97M-V_eV": 10.5}, {"dissociative attachment": "e⁻ + WO2(OMe)2 → WO(OMe)2⁻ + O", "eV": {"ωB97M-V": 6.27, "PBE0-D3(BJ)": 6.42, "r²SCAN-D4": 6.81, "B2GP-PLYP-D3(BJ)": 6.68, "CCSD(T)": 6.39}, "agreement": "They agree on its sign, and span 0.54 eV (9% of ωB97M-V's).", "of_which_eV": {"zero-point": -0.17, "spin–orbit": 0.03}, "dissociation_energy_of_WO2(OMe)2⁻_into_these_in_ωB97M-V_eV": 7.22}, {"dissociative attachment": "e⁻ + WO2(OMe)2 → WO(OMe)2 + O⁻", "eV": {"ωB97M-V": 5.29, "PBE0-D3(BJ)": 5.56, "r²SCAN-D4": 5.81, "B2GP-PLYP-D3(BJ)": 5.69, "CCSD(T)": 5.5}, "agreement": "They agree on its sign, and span 0.52 eV (10% of ωB97M-V's).", "of_which_eV": {"zero-point": -0.1, "spin–orbit": -0.02}, "dissociation_energy_of_WO2(OMe)2⁻_into_these_in_ωB97M-V_eV": 6.24}, {"ion pair": "e⁻ + WO2(OMe)2 → WO(OMe)2⁺ + O⁻ + e⁻", "eV": {"ωB97M-V": 12.62, "PBE0-D3(BJ)": 12.68, "r²SCAN-D4": 12.8, "B2GP-PLYP-D3(BJ)": 12.83, "CCSD(T)": 12.77}, "agreement": "They agree on its sign, and span 0.21 eV (2% of ωB97M-V's).", "of_which_eV": {"zero-point": -0.08, "spin–orbit": 0.01}}]}, {"parts": [{"species": "WO2(OMe)", "name": "methoxodioxotungsten", "spins": {"WO2(OMe)": "doublet", "WO2(OMe)⁺": "singlet", "WO2(OMe)⁻": "singlet"}, "in_ωB97M-V_eV": {"adiabatic ionisation energy": 8.85, "adiabatic electron affinity": 2.1}}, {"species": "OCH3", "name": "methoxy radical", "spins": {"OCH3": "doublet", "OCH3⁺": "singlet", "OCH3⁻": "singlet"}, "in_ωB97M-V_eV": {"adiabatic ionisation energy, to OCH3⁺ (rearranged)": 7.17, "adiabatic electron affinity": 1.46}, "notes": ["OCH3⁺ has 1 stretched or broken C–H bond (1.89 Å) and 1 new O–H contact at a bonding distance (0.98 Å).", "In the search's def2-SVP, the lowest form with the neutral's bonds is a triplet 3.5 eV higher, which may not be a minimum."]}], "thresholds": [{"bond dissociation energy at 0 K": "WO2(OMe)2 → WO2(OMe) + OCH3", "eV": {"ωB97M-V": 4.53, "PBE0-D3(BJ)": 4.48, "r²SCAN-D4": 4.54, "B2GP-PLYP-D3(BJ)": 4.74, "CCSD(T)": 4.64}, "agreement": "They agree on its sign, and span 0.26 eV (6% of ωB97M-V's).", "of_which_eV": {"zero-point": -0.17, "spin–orbit": 0.01}}, {"dissociative ionisation": "e⁻ + WO2(OMe)2 → WO2(OMe)⁺ + OCH3 + 2 e⁻", "eV": {"ωB97M-V": 13.38, "PBE0-D3(BJ)": 13.2, "r²SCAN-D4": 13.18, "B2GP-PLYP-D3(BJ)": 13.24, "CCSD(T)": 13.31}, "agreement": "They agree on its sign, and span 0.20 eV (1% of ωB97M-V's).", "of_which_eV": {"zero-point": -0.14, "spin–orbit": -0.03}, "dissociation_energy_of_WO2(OMe)2⁺_into_these_in_ωB97M-V_eV": 3.34}, {"dissociative ionisation": "e⁻ + WO2(OMe)2 → WO2(OMe) + OCH3⁺ (rearranged) + 2 e⁻", "eV": {"ωB97M-V": 11.71, "PBE0-D3(BJ)": 11.85, "r²SCAN-D4": 11.98, "B2GP-PLYP-D3(BJ)": 11.91, "CCSD(T)": 11.78}, "agreement": "They agree on its sign, and span 0.27 eV (2% of ωB97M-V's).", "of_which_eV": {"zero-point": -0.05, "spin–orbit": 0.01}, "dissociation_energy_of_WO2(OMe)2⁺_into_these_in_ωB97M-V_eV": 1.67}, {"dissociative attachment": "e⁻ + WO2(OMe)2 → WO2(OMe)⁻ + OCH3", "eV": {"ωB97M-V": 2.44, "PBE0-D3(BJ)": 2.56, "r²SCAN-D4": 2.7, "B2GP-PLYP-D3(BJ)": 2.76, "CCSD(T)": 2.54}, "agreement": "They agree on its sign, and span 0.32 eV (13% of ωB97M-V's).", "of_which_eV": {"zero-point": -0.19, "spin–orbit": 0.02}, "dissociation_energy_of_WO2(OMe)2⁻_into_these_in_ωB97M-V_eV": 3.39}, {"dissociative attachment": "e⁻ + WO2(OMe)2 → WO2(OMe) + OCH3⁻", "eV": {"ωB97M-V": 3.07, "PBE0-D3(BJ)": 3.11, "r²SCAN-D4": 3.15, "B2GP-PLYP-D3(BJ)": 3.24, "CCSD(T)": 3.1}, "agreement": "They agree on its sign, and span 0.17 eV (6% of ωB97M-V's).", "of_which_eV": {"zero-point": -0.2, "spin–orbit": 0.01}, "dissociation_energy_of_WO2(OMe)2⁻_into_these_in_ωB97M-V_eV": 4.03}, {"ion pair": "e⁻ + WO2(OMe)2 → WO2(OMe)⁻ + OCH3⁺ (rearranged) + e⁻", "eV": {"ωB97M-V": 9.61, "PBE0-D3(BJ)": 9.93, "r²SCAN-D4": 10.14, "B2GP-PLYP-D3(BJ)": 9.93, "CCSD(T)": 9.68}, "agreement": "They agree on its sign, and span 0.53 eV (6% of ωB97M-V's).", "of_which_eV": {"zero-point": -0.08, "spin–orbit": 0.02}}]}], "notes": ["In ωB97M-V the lowest dissociative ionisation here is e⁻ + WO2(OMe)2 → WO2(OMe) + OCH3⁺ (rearranged) + 2 e⁻, at 11.71 eV. It's the lowest in the other methods too.", "Of the thresholds given, the lowest whose ion keeps its own bonds is e⁻ + WO2(OMe)2 → WO2(OMe)⁺ + OCH3 + 2 e⁻, at 13.38 eV.", "In ωB97M-V the lowest dissociative attachment here is e⁻ + WO2(OMe)2 → WO2(OMe)⁻ + OCH3, at 2.44 eV. It's the lowest in the other methods too."]}, "structures": [{"species": "WO2(OMe)2", "spin": "singlet", "in_ωB97X-D3(BJ)": {"parts": [{"part": "W", "count": 1, "Hirshfeld_charge_e": 0.89}, {"part": "O", "count": 2, "distances_Å": {"W–O": 1.707}, "Hirshfeld_charge_e": -0.37}, {"part": "OMe", "count": 2, "distances_Å": {"W–O": 1.864}, "Hirshfeld_charge_e": -0.08}], "angles_degrees": {"O–W–O": [109, 110]}, "zero_point_energy_eV": 2.47, "atoms_Å": "W 0.000 0.000 0.000; O 1.678 -0.124 0.286; O -0.275 1.279 -1.096; C -1.133 -2.007 -2.005; O -0.642 -1.585 -0.742; H -0.349 -2.573 -2.531; H -2.004 -2.660 -1.844; H -1.433 -1.141 -2.617; C -0.480 0.610 2.953; O -0.867 0.342 1.614; H -0.665 1.672 3.179; H 0.588 0.384 3.105; H -1.086 -0.014 3.628"}}, {"species": "WO2(OMe)2⁺", "spin": "doublet", "⟨S²⟩_in_ωB97M-V": 0.77, "starts_relaxed": {"by the learned potential": 28, "by DFT": 2}, "in_ωB97X-D3(BJ)": {"parts": [{"part": "W", "count": 1, "Hirshfeld_charge_e": 1.06, "Hirshfeld_spin": -0.04}, {"part": "O", "count": 1, "distances_Å": {"W–O": 1.678}, "Hirshfeld_charge_e": -0.2, "Hirshfeld_spin": 0.17}, {"part": "O", "count": 1, "distances_Å": {"W–O": 1.864}, "Hirshfeld_charge_e": -0.08, "Hirshfeld_spin": 0.87}, {"part": "OMe", "count": 2, "distances_Å": {"W–O": 1.797}, "Hirshfeld_charge_e": 0.11, "Hirshfeld_spin": 0.0}], "angles_degrees": {"O–W–O": [102, 111]}, "zero_point_energy_eV": 2.45, "atoms_Å": "W 0.000 0.000 0.000; O 1.608 -0.477 0.042; O 0.113 1.651 -0.858; C -1.148 -2.312 -1.817; O -0.981 -1.156 -0.964; H -0.184 -2.831 -1.903; H -1.906 -2.956 -1.354; H -1.490 -1.950 -2.795; C -0.553 0.200 3.105; O -0.653 0.186 1.663; H -0.739 1.230 3.435; H 0.453 -0.132 3.394; H -1.323 -0.478 3.495"}}, {"species": "WO2(OMe)2⁻", "spin": "doublet", "⟨S²⟩_in_ωB97M-V": 0.75, "starts_relaxed": {"by the learned potential": 28, "by DFT": 3}, "in_ωB97X-D3(BJ)": {"parts": [{"part": "W", "count": 1, "Hirshfeld_charge_e": 0.61, "Hirshfeld_spin": 0.82}, {"part": "O", "count": 2, "distances_Å": {"W–O": 1.744}, "Hirshfeld_charge_e": -0.49, "Hirshfeld_spin": 0.01}, {"part": "OMe", "count": 1, "distances_Å": {"W–O": 1.975}, "Hirshfeld_charge_e": -0.34, "Hirshfeld_spin": 0.07}, {"part": "OMe", "count": 1, "distances_Å": {"W–O": 1.981}, "Hirshfeld_charge_e": -0.29, "Hirshfeld_spin": 0.08}], "angles_degrees": {"O–W–O": [85, 113, 114, 115]}, "zero_point_energy_eV": 2.41, "atoms_Å": "W 0.000 0.000 0.000; O -1.688 -0.335 0.281; O 0.403 1.691 -0.137; C 1.808 -2.116 -1.253; O 0.820 -1.134 -1.394; H 2.040 -2.545 -2.249; H 1.488 -2.942 -0.589; H 2.746 -1.710 -0.827; C 1.179 -0.688 2.605; O 1.196 -0.981 1.237; H 1.438 0.371 2.809; H 1.919 -1.323 3.132; H 0.186 -0.880 3.061"}}], "notes_on_the_results": {"doubts": ["In the reference determinant of B2GP-PLYP-D3(BJ), WO2(OMe)2⁺ at the neutral's structure is a mixture of spins (⟨S²⟩ is 0.91, against 0.75 for a pure doublet), which makes B2GP-PLYP-D3(BJ) less sure."]}, "run_times": ["ωB97X-D3(BJ) relaxations of a neutral species, with its vibrations, and its single points in four functionals and with spin–orbit coupling, and its ions at that structure, its Hartree–Fock orbitals and its dipole in small fields, in PySCF, 3 runs (8 to 13 atoms): 787 to 880 s each on 8 vCPUs (AMD EPYC, Intel Xeon).", "CCSD(T) in a quadruple-zeta basis, in PySCF, 5 runs (13 atoms): 570 to 7,853 s each on 32 vCPUs (AMD EPYC, Intel Xeon).", "search over the ions' shapes, conformers and spins, with the learned potential OrbMol-v2, 4 runs (5 to 13 atoms): 34 to 58 s each on 4 vCPUs (AMD EPYC, Intel Xeon).", "ωB97X-D3(BJ) relaxations of a cation, with its vibrations, and its single points in four functionals and with spin–orbit coupling, in PySCF, 3 runs (8 to 13 atoms): 602 to 996 s each on 8 vCPUs (AMD EPYC, Intel Xeon).", "ωB97X-D3(BJ) relaxations of an anion, with its vibrations, and its single points in four functionals and with spin–orbit coupling, in PySCF, 3 runs (8 to 13 atoms): 644 to 1,637 s each on 8 vCPUs (AMD EPYC, Intel Xeon).", "search over shapes, conformers and spins, with the learned potential OrbMol-v2 (12 atoms): 60 s on 4 vCPUs (AMD EPYC).", "CCSD(T) in a quadruple-zeta basis, in PySCF, 11 runs (8 to 12 atoms): 225 to 7,327 s each on 16 vCPUs (AMD EPYC, Intel Xeon).", "ωB97X-D3(BJ) relaxations of a neutral species, with its vibrations, and its single points in four functionals and with spin–orbit coupling, and its ions at that structure, its Hartree–Fock orbitals and its dipole in small fields, in PySCF, 2 runs (1 to 5 atoms): 36 to 64 s each on 4 vCPUs (AMD EPYC).", "CCSD(T) in a quadruple-zeta basis, in PySCF, 6 runs (1 to 5 atoms): 5 to 30 s each on 4 vCPUs (AMD EPYC).", "ωB97X-D3(BJ) relaxations of a cation, with its vibrations, and its single points in four functionals and with spin–orbit coupling, in PySCF, 2 runs (1 to 5 atoms): 7 to 71 s each on 4 vCPUs (AMD EPYC).", "ωB97X-D3(BJ) relaxations of an anion, with its vibrations, and its single points in four functionals and with spin–orbit coupling, in PySCF, 2 runs (1 to 5 atoms): 10 to 70 s each on 4 vCPUs (AMD EPYC)."]}